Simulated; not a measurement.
{"formula": "CaScPt", "space_group": "P4/nmm", "property": "plasma frequency and Fermi velocity", "method": {"name": "r²SCAN", "program": "The DFT code and BoltzTraP2 26.3.1", "known_error": "In our tests on 28 metals, its plasma frequencies missed the measured ones by 13% in the median and were mostly too high, most of all in the magnets Fe and FeSn, at 1.7 and 2.6 times the measured."}, "notes": ["BoltzTraP2 interpolated the bands from 858 irreducible k-points. The sums over the Fermi surface are at 300 K, without spin–orbit coupling. The plasma frequency is Drude's, unscreened. All electrons are taken to have one mean free path λ, which isn't calculated. Correlations that make electrons heavier are left out."], "caution": "The crystal's structure or ground state is in some doubt; see the notes after the results.", "structure": {"origin_choice": 2, "cell": {"a": 4.458, "c": 7.43}, "sites": [["Ca", "2c", 0.25, 0.25, 0.3669], ["Sc", "2a", 0.75, 0.25, 0], ["Pt", "2c", 0.25, 0.25, 0.7937]], "relaxed_in": "r²SCAN", "starting_structure": "a calculated one from the Alexandria database"}, "values": {"plasma_frequency_eV": 3.06, "rms_fermi_velocity_1e5_m_per_s": 2.86, "resistivity_times_mean_free_path_1e-16_ohm_m2": 16.5, "lowest_plasma_frequency_eV": 2.61, "highest_plasma_frequency_eV": 3.27, "resistivity_times_mean_free_path_along_best_axis_1e-16_ohm_m2": 14.5, "resistivity_times_mean_free_path_along_worst_axis_1e-16_ohm_m2": 22.7}, "ground_state": {"method": "r²SCAN", "program": "dft", "energy_above_hull_meV_per_atom": 15, "magnetic_order": "none"}, "notes_on_the_results": {"notes": ["The plasma frequency is 3.27 eV in the ab plane and 2.61 along c, with a root mean square of 3.06. On their own k-mesh, these sums have 1.08 states per eV and atom at the Fermi level.", "The resistivity times λ is 14.5 × 10⁻¹⁶ Ω m² in the ab plane and 22.7 along c, with a harmonic mean of 16.5.", "The remaining notes are on the crystal's structure and ground state.", "The crystal lies 15 meV per atom above another structure of this formula, one built by analogy with a form of CaMgPd, in space group Pnma."]}, "run_times": {"this_property": ["r²SCAN single point with band energies, 2 runs (6 atoms, 294 k-points): 12 s (bands at 65 k-points) and 14 s (bands at 147 k-points) on 4 vCPUs (AMD EPYC).", "r²SCAN single point with band energies, 5 runs (6 atoms, 294 k-points): from 8 s (bands at 354 k-points) to 13 s (bands at 858 k-points) on 16 vCPUs (AMD EPYC), summing to 50 s.", "BoltzTraP2, band interpolation and Boltzmann transport, 4 runs (6 atoms, 5 bands): from 3 s (65 irreducible k-points) to 7 s (858 irreducible k-points) on 4 vCPUs (AMD EPYC), summing to 18 s.", "Together these used 16 vCPU-minutes."]}}